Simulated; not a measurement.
{"formula": "NbCo2", "space_group": "P6_3/mmc", "property": "lattice thermal conductivity", "of": {"temperature_K": 300}, "method": {"name": "the phonons' Boltzmann equation with three-phonon, four-phonon and isotope scattering but none by electrons or spins, and wave-like tunnelling between branches, on forces from r²SCAN", "program": "The DFT code, phono3py 4.13 and FourPhonon 1.3, with our own scripts for the force constants", "known_error": "Our test against measurement left out runs that failed such a check."}, "notes": ["Its metals are perfectly ordered here, and a real alloy of them may not be. The conductivity is the ordered model's. Scattering by disorder is left out, so the disordered alloy's may be several times lower, above all where it mixes unlike masses.", "An element's sites are numbered in the order in which the structure lists them.", "The supercells' electrons are smeared by 0.2 eV, which weakens any anomaly that comes from the Fermi surface.", "Wavevectors q are in the reciprocal axes of the conventional cell.", "The remaining notes are on the crystal's structure and ground state.", "r²SCAN puts the magnetic metals Cr, Fe and Co too low in energy beside many of their compounds, so one that has been made can seem unstable, most of all where that element is among its competing phases.", "r²SCAN can give a metal moments that are too large, or that the real one lacks, and can choose the wrong order."], "caution": "Some of these results are doubtful; see the notes after them.", "values": {"conductivity_W_per_m_K": null}, "structure": {"cell": {"a": 4.792, "c": 7.901}, "sites": [["Nb", "4f", "1/3", "2/3", 0.0598], ["Co", "2a", 0, 0, 0], ["Co", "6h", 0.8309, 0.6618, 0.25]], "relaxed_in": "r²SCAN", "starting_structure": "a calculated one from the Materials Project"}, "ground_state": {"method": "r²SCAN", "program": "dft", "energy_above_hull_meV_per_atom": 17, "magnetic_order": "ferromagnetic"}, "notes_on_the_results": {"notes": ["The conductivity isn't settled, since the fitted force constants miss the cubic forces by 26.3%, where the limit is 25%. That is a failure of the fit, which in a magnet or a metal can come of the electrons changing their state as the atoms move.", "The solution itself came to 9.50 W/(m K), as a mean over directions. That and the figures below may be far off, and count as no values. The force constants were fitted to the forces in 62 randomly displaced supercells, without the long-range forces of Born charges, which need a gap.", "By direction, the solution came to 9.21 W/(m K) in the plane of a and b, and 10.1 along c.", "The forces are those of the ferromagnetic state that was calculated, at 0 K. Heat that the spins carry is left out, and so is their scattering of phonons. That scattering would lower the lattice's part, above all where the spins are disordered. In r²SCAN the crystal has no gap, or one of under 0.1 eV. Heat that electrons carry, which is most of a good metal's, is left out, and so is their scattering of phonons. In our test, InAs, InSb and black phosphorus, whose calculated gaps are under 0.1 eV, came within 13% of their measured conductivities. Cu, TiC and θ-TaN came within 15% of the lattice's part in published calculations that have that scattering, but W was 4 times as high. Al was about 2 to 3.5 times as high as published even without it. TiN, HfN, TaC and NbC, which were checked for their high values, were 4 to 9 times as high as published lattice parts.", "The heat capacity is 2.96 MJ/(m³ K). In displacements as large as classical thermal motion's, the cubic forces are 12% of the harmonic ones. The strongest bonds set that figure, which says little of a loosely held atom. Over all the modes, most of which carry little heat, the phonons' widths are on average 0.7% of their frequencies. Four-phonon collisions make 7% of the scattering of those that carry the heat.", "Half of the heat is carried by phonons below 75 cm⁻¹, and nine tenths below 203, in a spectrum that reaches 332. Half is carried by free paths of over 37 nm, in modes that hold 1.4% of the heat capacity. Half is carried by phonons that are faster than 2.4 km/s, and half by those that live longer than 11 ps. These medians follow whichever modes still carry the heat, so more scattering can raise them.", "By frequency, in steps of 25 cm⁻¹ from zero, the shares of the heat are 11, 17, 24, 11, 10, 6, 5, 6 and 6%, with 5% above 225. By branch, counted from the lowest at each wavevector, the first 6 carry 16, 20, 18, 4, 11 and 3%, and the other 30 together 28%.", "These are the 8 modes with the largest shares of the heat on this mesh of 847 wavevectors, each with its number of equivalent wavevectors, its frequency, speed and lifetime, and their joint share: branch 3 at q = (1/11, 0, 1/7), ×12, 50 cm⁻¹, 5.2 km/s, 32 ps, 5.4%; branch 3 at q = (1/11, 0, 0), ×6, 41 cm⁻¹, 5.5 km/s, 34 ps, 3.9%; branch 2 at q = (1/11, 0, 0), ×6, 19 cm⁻¹, 2.6 km/s, 150 ps, 3.8%; branch 1 at q = (1/11, 0, 1/7), ×12, 24 cm⁻¹, 2.5 km/s, 58 ps, 2.3%; branch 3 at q = (0, 0, 1/7), ×2, 33 cm⁻¹, 5.5 km/s, 67 ps, 2.2%; branch 2 at q = (1/11, 0, 1/7), ×12, 28 cm⁻¹, 3.0 km/s, 41 ps, 2.2%; branch 5 at q = (1/11, 0, 2/7), ×12, 75 cm⁻¹, 5.0 km/s, 16 ps, 2.1%; branch 1 at q = (1/11, 0, 0), ×6, 19 cm⁻¹, 2.6 km/s, 77 ps, 1.9%. The modes nearest Γ also stand for the longer waves that the mesh misses, so their shares, and those of the lowest frequencies, depend on the mesh.", "It would be 8% higher without four-phonon scattering, the same with one isotope of each element, and 1% lower by relaxation times, which treat every collision as resisting the flow. Tunnelling between modes gives 3% of it, or 0.26 W/(m K), which is left out of the shares of the heat above. Our own correction for the longest sound waves, which phono3py's mesh samples poorly, gives 10% of the conductivity. In grains of 100 nm, whose walls scatter every phonon, it is 6.39 W/(m K), or 67% as much. Of the heat in those grains, tunnelling aside, half is carried below 98 cm⁻¹ and nine tenths below 214, and the lowest three branches carry 41%. With the bulk crystal's tunnelling, the conductivity within such a grain is 6.21 W/(m K) along a, 6.21 along b and 6.75 along c. Tunnelling isn't calculated again for the mean values without four-phonon scattering, with one isotope of each element and in grains, but is held at 0.26 W/(m K).", "By the fitted force constants, the lowest optical mode at Γ is 73 cm⁻¹, moving the atoms mostly perpendicular to c, with 86% of its kinetic energy on Nb and 14% on Co (14% on Co1); and the lowest mode of the waves that double the cell, at A, is 48 cm⁻¹, moving the atoms mostly perpendicular to c, with 54% of its kinetic energy on Nb and 46% on Co (32% on Co2 and 14% on Co1).", "A separate calculation of its harmonic spectrum, by frozen waves, found no imaginary mode at its own wavevectors."]}, "run_times": {"this_property": ["Drawing of randomly displaced supercells: 1 s on 4 vCPUs (Intel Xeon).", "r²SCAN single point, 66 runs (spin-polarised): from 46 s (36 atoms, 25 k-points) to 6.9 min (60 atoms, 60 k-points) on 16 vCPUs (AMD EPYC), summing to 2.5 h.", "phono3py and FourPhonon, phonon Boltzmann transport with three-phonon scattering and randomly sampled four-phonon processes, after a fit of force constants to given forces (12 atoms, 847 three-phonon q-points): 2.5 min on 16 vCPUs (AMD EPYC).", "Together these used 40 vCPU-hours."]}}